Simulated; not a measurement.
{"formula": "Cs2RbK3I6", "space_group": "C2/m", "property": "Bader charges", "method": {"name": "r²SCAN+rVV10, with Bader's analysis of the density", "program": "our DFT code", "known_error": "In our tests on over 100 crystals, our DFT code's and VASP's mean charges of an element differed by 0.01 e in the median, and by about 0.3 e at most, in perchlorates, where our DFT code's match a calculation with all the electrons."}, "notes": ["A Bader charge is not an oxidation state: in a salt it's usually smaller, and in an alloy it also counts how the atoms share the space.", "Our own script averages the atoms' charges, and gives any maximum of the density on a bond between two like atoms of a non-metal or metalloid to those atoms.", "The values leave out spin–orbit coupling.", "The remaining notes are on the crystal's structure and ground state.", "The gap of a halide in r²SCAN+rVV10 is typically 25 to 35% too narrow, by our tests.", "With spin–orbit coupling a gap in r²SCAN+rVV10 is usually too narrow, so it needn't be nearer the real one than the gap without."], "values": {"mean_charges_e": {"Cs": 0.8, "Rb": 0.83, "K": 0.83, "I": -0.82}, "mean_basin_volumes_Å3": {"Cs": 41.2, "Rb": 31.5, "K": 23.5, "I": 63.8}}, "structure": {"cell": {"a": 22.499, "b": 5.119, "c": 10.351, "beta": 103.99}, "sites": [["Cs", "4i", 0.3337, 0, 0.6659], ["Rb", "2a", 0, 0, 0], ["K", "2c", 0, 0, 0.5], ["K", "4i", 0.3325, 0, 0.1637], ["I", "4i", 0.1605, 0, 0.6003], ["I", "4i", 0.1689, 0, 0.0679], ["I", "4i", 0.4939, 0, 0.2538]], "relaxed_in": "r²SCAN+rVV10", "starting_structure": "a calculated one from the Alexandria database"}, "ground_state": {"method": "r²SCAN+rVV10", "program": "our DFT code", "energy_above_hull_meV_per_atom": 21, "magnetic_order": "none"}, "run_times": {"this_property": ["Our DFT code, r²SCAN+rVV10 single point with Bader charges (12 atoms, 80 k-points): 28 s on 16 vCPUs (Intel Xeon)."]}}